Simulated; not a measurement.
{"formula": "SbPoBr", "space_group": "P3m1", "property": "band gap", "method": {"name": "HSE06, without phonons or spin–orbit coupling, but for the values that name the coupling", "program": "dft", "known_error": "We have no test against measurement on compounds of Po or At, and in our tests on 56 of Tl, Pb or Bi, HSE06 without spin–orbit coupling missed the measured gap by 0.5 eV on average, and was usually too wide."}, "notes": ["The change that spin–orbit coupling makes to the gap is from HSE06 made self-consistent with it.", "In our tests on 16 gaps under 4 eV, HSE06 with the coupling was 0.2 eV narrower than measured on average, and it can be 1 eV narrower in an ionic crystal.", "The remaining notes are on the crystal's structure and ground state.", "Nearly all the compounds of Po from which the hull is built are copies of like elements' compounds, so a missing competing phase is likelier than usual."], "caution": "Some of these results are doubtful; see the notes after them.", "structure": {"cell": {"a": 4.251, "c": 6.468}, "sites": [["Sb", "1a", 0, 0, 0], ["Po", "1b", "1/3", "2/3", 0.2742], ["Br", "1c", "2/3", "1/3", 0.7044]], "relaxed_in": "r²SCAN+rVV10", "starting_structure": "a guess, made by putting other elements into another crystal's structure, with its cell estimated from like compounds, by learned potentials and a fit to DFT's volumes"}, "values": {"band_gap_eV": 0.65, "gap_type": "direct", "valence_top_at": "A", "conduction_bottom_at": "A", "least_direct_gap_eV": 0.65, "band_gap_with_spin_orbit_eV": 0.0}, "ground_state": {"method": "r²SCAN+rVV10", "program": "dft", "energy_above_hull_meV_per_atom": 0, "band_gap_eV": 0.42, "band_gap_with_spin_orbit_eV": 0.0, "magnetic_order": "none"}, "notes_on_the_results": {"notes": ["With the coupling, any gap is under 0.05 eV."]}, "run_times": {"this_property": ["HSE06 single point with band energies (3 atoms, 240 k-points, bands at 2 k-points): 39 s on 16 vCPUs (Intel Xeon).", "HSE06+SOC single point with band energies, 3 runs (3 atoms, 240 k-points): from 3.3 min (bands at 2 k-points) to 24 min (bands at 21 k-points) on 16 vCPUs (Intel Xeon), summing to 42 min.", "Together these used 11 vCPU-hours."]}}